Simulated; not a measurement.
{"formula": "Cm2TeS2", "space_group": "P-3m1", "property": "band gap", "method": {"name": "HSE06, without phonons or spin–orbit coupling, but for the values that name the coupling", "program": "dft", "known_error": "We have no test on such magnets, and in our tests on four magnetic dioxides of actinides HSE06 missed the measured gap by 0.3 eV on average."}, "notes": ["Whether the gap is direct is judged in the zone of the magnetic cell, which is twice as large as the crystal's primitive cell and folds its bands.", "That is with the moments along c, and is only an estimate, since a magnet's band edges may be other states in the two methods.", "The remaining notes are on the crystal's structure and ground state.", "Rough estimates, from structures that learned potentials relaxed, put some other structures of this formula higher, and DFT didn't calculate them.", "Nearly all the compounds of Cm from which the hull is built are copies of like elements' compounds, so a missing competing phase is likelier than usual.", "r²SCAN+rVV10 can choose the wrong magnetic order, or give one to a crystal that really has none."], "structure": {"cell": {"a": 4.557, "c": 7.66}, "sites": [["Cm", "2d", "1/3", "2/3", 0.2664], ["Te", "1a", 0, 0, 0], ["S", "2d", "1/3", "2/3", 0.6346]], "relaxed_in": "r²SCAN+rVV10", "starting_structure": "a guess, made by putting other elements into another crystal's structure, with its cell estimated from like compounds, by learned potentials and a fit to DFT's volumes"}, "values": {"band_gap_eV": 2.41, "gap_type": "indirect", "least_direct_gap_eV": 2.45, "band_gap_with_spin_orbit_eV": 2.21}, "ground_state": {"method": "r²SCAN+rVV10", "program": "dft", "energy_above_hull_meV_per_atom": 0, "band_gap_eV": 1.91, "band_gap_with_spin_orbit_eV": 1.7, "magnetic_order": "antiferromagnetic"}, "notes_on_the_results": {"notes": ["The gap with spin–orbit coupling is HSE06's, less the 0.20 eV that the coupling takes from the gap in r²SCAN+rVV10 on this structure."]}, "run_times": {"this_property": ["HSE06 single point with band energies (10 atoms, 45 k-points, bands at 8 k-points, spin-polarised): 6.9 min on 16 vCPUs (Intel Xeon)."]}}